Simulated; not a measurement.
{"formula": "K2PbCeS4", "space_group": "P2/m", "property": "refractive index and optical absorption", "method": {"name": "r²SCAN+rVV10 by independent particles, moved to HSE06's gap, without excitons, local fields, phonons or spin–orbit coupling", "program": "dft", "known_error": "In our tests on 54 crystals with direct gaps over 1.2 eV, it missed the refractive index measured below the gap by 3% on average, while Abbe numbers were about a quarter too high, and absorption near the edge was often only half the measured."}, "notes": ["The onsets share the error of HSE06's gap. In our three tests on gaps that end in an empty f level, HSE06 without spin–orbit coupling lay 0 to 1.1 eV above the measured optical gap.", "Coordinates of k are in the reciprocal axes of the conventional cell.", "The remaining notes are on the crystal's structure and ground state.", "r²SCAN leaves the 4f electron of trivalent Ce at the Fermi level, which can make an insulator a metal. A partly filled 4f shell has several states in r²SCAN, and a calculation can end in one that is up to 0.1 eV per atom above the lowest.", "Without spin–orbit coupling, the gap in r²SCAN+rVV10 of a compound of Pb, Bi or Po can be far wider than the real one, as it is in PbTe and Bi₂Te₃.", "With spin–orbit coupling a gap in r²SCAN+rVV10 is usually too narrow, so it needn't be nearer the real one than the gap without."], "caution": "Some of these results are doubtful; see the notes after them.", "values": {"refractive_index_at_long_wavelengths": 2.43, "electronic_permittivity": 5.93, "refractive_index_at_589_nm": 2.86, "refractive_index_at_589_nm_by_polarisation": {"nearly perpendicular to the ab plane": 2.38, "along b": 2.87, "at 5° from a": 3.33}, "birefringence_at_long_wavelengths": 0.362, "birefringence_at_589_nm": 0.949, "abbe_number": null, "onset_of_direct_absorption_at_1_per_μm_eV": 1.76, "onset_above_band_gap_eV": 0.39, "onset_of_direct_absorption_at_10_per_μm_eV": 2.55, "direct_absorption_at_589_nm_per_μm": 6.3, "efficiency_of_an_ideal_solar_cell_0.5_μm_thick_by_direct_absorption_percent": 20.6}, "structure": {"cell": {"a": 7.295, "b": 4.18, "c": 7.574, "beta": 108.12}, "sites": [["K", "1a", 0, 0, 0], ["K", "1e", 0.5, 0.5, 0], ["Pb", "1f", 0, 0.5, 0.5], ["Ce", "1g", 0.5, 0, 0.5], ["S", "2m", 0.2623, 0, 0.7106], ["S", "2n", 0.2815, 0.5, 0.2936]], "relaxed_in": "r²SCAN+rVV10", "starting_structure": "a calculated one from the Alexandria database"}, "ground_state": {"method": "r²SCAN+rVV10", "program": "dft", "energy_above_hull_meV_per_atom": 0, "magnetic_order": "none"}, "notes_on_the_results": {"notes": ["Every transition is moved up by 0.82 eV, which makes the least direct gap 1.48 eV, as in HSE06. The band gap in HSE06 is 1.37 eV, and without phonons nothing is absorbed between the two.", "The transition across r²SCAN+rVV10's least direct gap, at the zone-boundary point k = (0.5, 0, 0), is forbidden or nearly so: its Kane energy 2|p|²/m is under 0.01 eV. The first transition at that point whose mean Kane energy is 1 eV or more lies 2.70 eV higher.", "Some polarisation reaches 1 per μm at 1.72 eV, and at 2.51 eV all of them do, a spread of 0.80 eV. The first polarisation lies at 4° from a and the last nearly perpendicular to the ab plane, 82° apart. In between, the strongest absorption falls back to 2.0 per μm, at 1.82 eV.", "Up to 8 eV, the mean ε₂, smoothed by 0.1 eV, has peaks of 2.1 at 2.2 eV, 3.1 at 3.0 eV, 8.1 at 5.1 eV and 8.7 at 6.1 eV.", "Light of 589 nm lies above the direct gap, so the index there is the real part of a complex one, which we haven't tested and which can change fast with the wavelength. The mean index rises by 0.0010 from 656 to 486 nm, for an Abbe number of 1886.0, which doesn't count, since the crystal absorbs at or near those wavelengths.", "The mean indices, the absorption, its onsets and the efficiency are from n and k averaged over the three principal polarisations, whose permittivities are the eigenvalues of the complex tensor. The electronic permittivity is the mean of those eigenvalues in the static limit, and so needn't be the mean index squared. At 589 nm the three polarisations have indices of 2.39, 2.87 and 3.33, and coefficients 4πk/λ of 0.73, 4.7 and 14 per μm. The onsets that are given for single polarisations are for linear ones, which needn't be these. Where the polarisations differ much, a real film or powder can be far from their mean, depending on its grains' size and orientation.", "Sunlight (AM1.5G) offers 33.9 mA/cm² above the band gap of 1.37 eV, of which a film 500 nm thick on a mirror, with no reflection at its front, absorbs 21.0 by direct transitions. With only the radiative loss of a perfect absorber with that gap, a film's efficiency would be 20.6%. That is as uncertain as the absorption near the edge.", "The shift exceeds the gap that it corrects, so the strength of the absorption near the edge is uncertain. If p, d or f levels of Pb form a band edge, spin–orbit coupling mixes them, which can brighten a weak or forbidden transition, though not one that parity forbids, and can shrink the spread between polarisations. r²SCAN+rVV10 misplaces the f levels of Ce, so the transitions from or to them are unreliable.", "Spin–orbit coupling, which is left out, narrows the least direct gap by 0.12 eV, and may move the onsets by as much.", "The remaining notes are on the crystal's structure and ground state.", "Its Ce comes out tetravalent, with no moment, which is doubtful in a compound without N, O, F or Cl: in our tests Ce was trivalent in all 30 such compounds that had a gap and a measured structure, though most of their formulas ask for that. So the real crystal, if it exists, may have moments on Ce, and then a narrower gap or none, whatever the method's usual error."]}, "run_times": {"this_property": ["HSE06 single point with band energies (8 atoms, 80 k-points, bands at 5 k-points): 2.9 min on 16 vCPUs (AMD EPYC).", "r²SCAN+rVV10 single point with independent-particle optics (8 atoms, 144 k-points, 72-point k-mesh for the optics, 86 bands, k·p interpolation between the k-points): 38 s on 4 vCPUs (AMD EPYC).", "r²SCAN+rVV10 single point with independent-particle optics (8 atoms, 144 k-points, 1 k-point for the optics, 25 empty bands): 37 s on 4 vCPUs (AMD EPYC).", "Together these used 52 vCPU-minutes."]}}